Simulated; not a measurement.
{"formula": "MgIn2N2", "space_group": "R-3m", "property": "shifts of the vibrations at Γ with pressure", "method": {"name": "harmonic modes at Γ, from force constants by perturbation theory in r²SCAN, in cells with 2% less and more volume, with the shape and atoms relaxed", "program": "The DFT code, with our own scripts for the modes and their slopes", "known_error": "In our tests on 14 insulators without moments, half of 62 measured slopes, all under 10 cm⁻¹ per GPa, were met within 0.4, and nine in ten within 1.1."}, "notes": ["A Grüneisen parameter is −d ln ν/d ln V, and a slope is that times the frequency over the bulk modulus, both at zero pressure and 0 K.", "In our tests, two codes' Grüneisen parameters differed by up to 0.15 for lines above 170 cm⁻¹, and mostly by up to 0.4 for those from 90 to 150, and none under 90 was compared. For a line near 90 cm⁻¹ that pressure softens fast, they were −5.9 and −4.4.", "Polar modes are taken at their transverse frequencies."], "structure": {"cell": {"a": 3.305, "c": 23.084}, "sites": [["Mg", "3a", 0, 0, 0], ["In", "6c", 0, 0, 0.4391], ["N", "6c", 0, 0, 0.2769]], "relaxed_in": "r²SCAN", "starting_structure": "a calculated one from the Alexandria database"}, "values": {"highest_mode_slope_cm-1_per_GPa": 5.2, "highest_mode_gruneisen_parameter": 1.12, "least_gruneisen_parameter_of_modes_from_50_cm-1": 0.9, "modes": [{"frequency_cm-1": 78, "symmetry": "Eg", "allowed_in": "Raman", "gruneisen_parameter": 0.9, "slope_cm-1_per_GPa": 0.6, "kinetic_energy_and_motion": "In 94%"}, {"frequency_cm-1": 175, "symmetry": "Eu", "allowed_in": "infrared", "gruneisen_parameter": 3.01, "slope_cm-1_per_GPa": 4.6, "kinetic_energy_and_motion": "Mg 90%; stretches Mg–N"}, {"frequency_cm-1": 191, "symmetry": "A1g", "allowed_in": "Raman", "gruneisen_parameter": 1.74, "slope_cm-1_per_GPa": 2.9, "kinetic_energy_and_motion": "In 93%"}, {"frequency_cm-1": 351, "symmetry": "A2u", "allowed_in": "infrared", "gruneisen_parameter": 2.29, "slope_cm-1_per_GPa": 7.0, "kinetic_energy_and_motion": "Mg 66%, N 33%; stretches Mg–N"}, {"frequency_cm-1": 374, "symmetry": "Eu", "allowed_in": "infrared", "gruneisen_parameter": 1.95, "slope_cm-1_per_GPa": 6.4, "kinetic_energy_and_motion": "N 90%; stretches In–N and Mg–N"}, {"frequency_cm-1": 377, "symmetry": "A2u", "allowed_in": "infrared", "gruneisen_parameter": 1.07, "slope_cm-1_per_GPa": 3.5, "kinetic_energy_and_motion": "N 57%, Mg 25%, In 18%"}, {"frequency_cm-1": 390, "symmetry": "Eg", "allowed_in": "Raman", "gruneisen_parameter": 1.78, "slope_cm-1_per_GPa": 6.1, "kinetic_energy_and_motion": "N 94%; stretches In–N"}, {"frequency_cm-1": 539, "symmetry": "A1g", "allowed_in": "Raman", "gruneisen_parameter": 1.12, "slope_cm-1_per_GPa": 5.2, "kinetic_energy_and_motion": "N 93%; stretches In–N and Mg–N"}], "bulk_modulus_GPa": 115, "percent_change_of_axes_for_1_percent_of_volume": {"a": 0.34, "c": 0.33}}, "ground_state": {"method": "r²SCAN", "program": "dft", "energy_above_hull_meV_per_atom": 12, "magnetic_order": "none"}, "notes_on_the_results": {"notes": ["A separate calculation of its harmonic spectrum, by frozen waves, found no imaginary mode at its own wavevectors.", "The remaining notes are on the crystal's structure and ground state.", "At its size, the gap in r²SCAN is typically 20 to 40% too narrow, by our tests, and can be under half the real one."]}, "run_times": {"this_property": ["r²SCAN relaxation in a fixed cell, 5 runs (5 atoms, 675 k-points): from 8 s (2 steps) to 12 s (4 steps) on 4 vCPUs (AMD EPYC), summing to 50 s.", "r²SCAN DFPT Γ-point phonons with their ground state, 3 runs (5 atoms, 675 k-points): 10 to 23 s each on 16 vCPUs, summing to 51 s.", "Together these used 17 vCPU-minutes."]}}